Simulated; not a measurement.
{"formula": "NiCu", "space_group": "Pmmn", "property": "magnetic moments under pressure", "method": {"name": "r²SCAN, from cells of slightly less and more volume with the shape and atoms relaxed, at 0 K", "program": "dft", "known_error": "In our tests of r²SCAN on three strongly magnetic metals, the net moment's fall with pressure was within 12% of the measured one in two of them, but three times too small in YFe₂, and in 29 crystals whose d ln m/d ln V was 1 or more, another meta-GGA found no magnetic order in half, and typically differed by a factor of two in the rest."}, "notes": ["The remaining notes are on the crystal's structure and ground state.", "r²SCAN can give a metal moments that are too large, or that the real one lacks, and can choose the wrong order."], "caution": "The crystal's structure or ground state is in some doubt; see the notes after the results.", "structure": {"origin_choice": 2, "cell": {"a": 2.483, "b": 4.08, "c": 4.314}, "sites": [["Ni", "2a", 0.25, 0.25, 0.0724], ["Cu", "2b", 0.25, 0.75, 0.4207]], "relaxed_in": "r²SCAN", "starting_structure": "a calculated one from the Alexandria database"}, "values": {"log_moment_slope_with_log_volume": 2.05, "hydrostatic_bulk_modulus_GPa": 190}, "ground_state": {"method": "r²SCAN", "program": "dft", "energy_above_hull_meV_per_atom": 62, "magnetic_order": "ferromagnetic", "kind_of_order_is_decided_in_this_method": false}, "notes_on_the_results": {"notes": ["With 2% less and more volume (steps of 0.02 in ln V), and the shape and atoms relaxed, in the same magnetic order, the pressure changes by +3.98 and −3.61 GPa, which is a bulk modulus of 190 GPa. Each 1% of volume changes a by 0.32%, b by 0.33% and c by 0.35%.", "The integral of the spin density's size, which is 0.30 μB per atom, changes by −4.19% when squeezed and by +4.02% when stretched, so d ln m/d ln V is 2.05. The net moment changes by −0.018 and +0.017 μB per formula unit.", "The remaining notes are on the crystal's structure and ground state.", "Another structure of this formula, one from the Materials Project in space group R-3m, lies 23 meV per atom below the crystal.", "The magnetic order is undecided, since the lowest states are too close to rank with confidence."]}, "run_times": {"this_property": ["r²SCAN relaxation in a fixed cell, 8 runs (4 atoms, 4,598 k-points, spin-polarised): from 20 s (1 step) to 36 s (4 steps) on 16 vCPUs, summing to 3.7 min."]}}